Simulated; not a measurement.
{"fragment": "SiH3CH3", "formula": "SiCH6", "covered_by": "CH3*, 6 in the cell, or 3.8 a nm²", "face": "PtSi(011)", "about": "Part of a network of reactions for the thermal atomic layer deposition of PtSi on itself. The slab was cut from the crystal at rev-vdW-DF2's lattice (a = 5.657, b = 3.626, c = 5.967 Å), and is 8.2 Å thick, with its lowest 50% of atoms held and Si outermost. In rev-vdW-DF2 it had the lowest surface energy of 37 endings of 9 low-index faces that aren't polar, each in its smallest cell, at chemical potentials midway between those of the film's equilibria with its two neighbouring solids. In rev-vdW-DF2's tests of this slab with Cl, CO and an adatom, a finer k-mesh than the energies' moved an energy of adsorption by up to 0.02 eV (1.4%), and more held layers by 0.11 eV (9.7%), where the percentages are of those energies' mean size.", "method": "Plane-wave PAW DFT in our DFT code. rev-vdW-DF2 made the structures and vibrations, from starts that learned potentials proposed, and r²SCAN+rVV10, optB88-vdW and RPBE are single points on those structures. optB88-vdW is close kin to rev-vdW-DF2, so their agreement shows little. RPBE has no dispersion, so it binds large fragments too weakly, to the slab and to each other. A star marks what is adsorbed. Energies are electronic, with no zero-point energy unless they say so. PET-MAD ran with D3 dispersion. The slab is Pt48Si48, with its lowest 48 atoms held, in a cell of 1.58 nm² by 27.5 Å, with a dipole correction. Its k-mesh is 2×2 shifted for structures and 2×2 shifted for energies, which are extrapolated from a Gaussian smearing of 0.2 eV. Each energy had a search for lower electronic states. rev-vdW-DF2's also tested for a magnet, and the other methods have spin only where it found one. In a bond or a structure the slab's atoms are marked (s) and the layer's (l), and z is from the slab's highest atom under the layer alone. Atoms count as bonded within 1.22 times the sum of their covalent radii plus 0.1 Å, and hollows of different stacking aren't told apart. Wavenumbers are with the slab held still, so by the reduced mass the stretch of a bond to one of its atoms is too low, by up to about half where that atom is much the lighter. The layer is held still too, so the stretch of a heavy atom's bond to one of its light atoms can be several times too low. The layer's copies are spectators, and whatever the equation names is added to them. Every structure has that same count, which stay whole on the slab but are arranged anew, and its energy is taken against the layer alone, as its own search arranged it, which needn't be the lowest way. What is added can squeeze the spectators into the rest of a small cell, which can cost more than on a wide face at this coverage. Only a metal atom that is added, bare or in a complex, may bond to spectators, and not if one of its ligands is their like. Any other bond to one counts as another species, and so as another step. Whether such a layer would form, or last at a process's temperature, isn't tested here.", "the_layer_alone_in_rev-vdW-DF2": {"copies_by_their_bonds": {"C to 1 Si": 6}}, "known_errors": ["Against 9 binding energies of H, O and small molecules on Ru, Rh and Ir, derived from measurements, the mean absolute error was 0.33 eV (29% of the mean size) in rev-vdW-DF2, 0.49 (43%) in r²SCAN+rVV10, 0.33 (29%) in optB88-vdW and 0.29 (25%) in RPBE. In rev-vdW-DF2, all of them were too strong. RPBE's error is mostly that of NH₃ and two alkanes, which it binds too weakly or not at all. In rev-vdW-DF2, 7 differences between them of over 0.2 eV (0.61 on average) were 25% off, and 100% had the right sign. So rev-vdW-DF2 missed our pass mark (0.2 eV and 25%, with differences under 50% off and 85% right in sign). Trends between faces are barely tested. No measured case had a halogen, a precursor or a large ligand, or was on Mo or a compound.", "That check is of clean faces. Among spectators only two values were checked, water's binding among O on Ru and CO's barrier to burning among O on Rh (with 0.44 of a layer, against the measured 0.5), and the mean absolute error was 0.18 eV (20% of the mean size) in rev-vdW-DF2, 0.33 (37%) in r²SCAN+rVV10, 0.18 (21%) in optB88-vdW and 0.27 (30%) in RPBE. These are too few for a pass.", "A lower arrangement may exist. A fragment that is no step's reactant has seldom had such a start.", "Of 161 random states and tops on covered faces, a search twice as long from another seed found one lower by over 0.1 eV for 29 (18%), by 1.12 eV at most, and only a higher one for 25. It found one for 1 of the 2 that had none.", "In 14 random cases with no spin in the narrower cells, VASP's r²SCAN+rVV10 gave the saddles' heights over their two ends within 0.008 eV of this program's on average (1.0% of their mean size), and 0.04 eV at worst."], "search": "The learned potential PET-MAD relaxed 56 starts, and then 32 changes to the lowest. The starts brought the free molecule down onto the layer or into a hole in it, or took its poses from the clean face, so a lower form may lie behind a barrier. Another learned potential relaxed the lowest again. DFT relaxed 5 of the proposed structures.", "reaction": "SiH3CH3(g) → SiH3CH3*", "its_energy_eV": {"covered": {"rev-vdW-DF2": -0.33, "r²SCAN+rVV10": -0.34, "optB88-vdW": -0.43, "RPBE": 0.21, "range": "0.64 eV, 195% of their mean size (0.10 eV without RPBE)", "signs": "differ, but only by RPBE's"}, "clean": {"rev-vdW-DF2": -0.3, "r²SCAN+rVV10": -0.33, "optB88-vdW": -0.38, "RPBE": 0.17}}, "rise_from_the_clean_face_eV": {"rev-vdW-DF2": -0.03, "r²SCAN+rVV10": -0.02, "optB88-vdW": -0.04, "RPBE": 0.05, "range": "0.09 eV, of values near zero (0.02 eV without RPBE)", "signs": "differ, but only by RPBE's"}, "in_rev-vdW-DF2": {"bonded": "it lies clear of the slab", "bonded_on_the_clean_face": "no bond to the slab", "bonds_to_the_slab_Å": "none, and the nearest contact is 3.25 Å", "own_bonds_Å": {"C1–H2": 1.1, "C1–H3": 1.1, "C1–H4": 1.1, "C1–Si5": 1.88, "Si5–H6": 1.49, "Si5–H7": 1.5, "Si5–H8": 1.5}, "bader_charge_e": -0.02, "bader_charges_e": {"C1": -0.73, "H2": 0.01, "H3": 0.01, "H4": 0.03, "Si5": 2.66, "H6": -0.67, "H7": -0.67, "H8": -0.67}, "work_function_eV": {"the_layer_alone": 4.23, "with_it": 4.29}, "wavenumbers_cm-1": "45 50 61 70 78 110 205 509 516 688 855 860 907 922 926 1244 1406 1409 2133 2142 2154 2936 3011 3020", "to_the_nearest_spectators_Å": ["H6–H(l) 2.40", "H2–H(l) 2.59", "H7–H(l) 2.99"], "structure_Å": "C1 0.00 0.00 3.05; H2 1.02 -0.27 3.37; H3 -0.71 -0.68 3.55; H4 -0.07 -0.17 1.97; Si5 -0.37 1.78 3.50; H6 0.50 2.72 2.72; H7 -1.79 2.13 3.20; H8 -0.13 2.02 4.95; H(l) 2.77 2.92 1.99; H(l) 3.40 -0.44 2.36; H(l) -3.92 0.27 2.24"}, "run_times": ["a search for a fragment's layers with the learned potential PET-MAD (176 atoms): 6,573 s on 16 vCPUs (AMD EPYC).", "anneals by molecular dynamics, and relaxations with a learned potential, and not DFT (120 atoms): 118 s on one shared H100.", "relaxations with a learned potential, and not DFT, 2 runs (120 to 128 atoms): 1 to 3 s each on one shared H100.", "rev-vdW-DF2 relaxation of a slab in our DFT code, 9 runs (120 to 128 atoms): 216 to 1,385 s each on 16 vCPUs (AMD EPYC, Intel Xeon).", "rev-vdW-DF2 single point on a slab in our DFT code, with a search for lower electronic states, 4 runs (120 to 128 atoms): 54 to 1,012 s each on 16 vCPUs (AMD EPYC, Intel Xeon).", "a search for a fragment's poses with the learned potential PET-MAD (104 atoms): 218 s on 16 vCPUs (AMD EPYC).", "a search for a fragment's poses among spectators with the learned potential PET-MAD (128 atoms): 411 s on 16 vCPUs (AMD EPYC).", "r²SCAN+rVV10 single point on a slab in our DFT code, with a search for lower electronic states, 2 runs (120 to 128 atoms): 208 to 266 s each on 16 vCPUs (AMD EPYC, Intel Xeon).", "optB88-vdW single point on a slab in our DFT code, with a search for lower electronic states, 2 runs (120 to 128 atoms): 49 to 77 s each on 16 vCPUs (AMD EPYC, Intel Xeon).", "RPBE single point on a slab in our DFT code, with a search for lower electronic states, 2 runs (120 to 128 atoms): 33 to 38 s each on 16 vCPUs (AMD EPYC).", "rev-vdW-DF2 force constants of an adsorbate by finite differences in our DFT code, 2 runs (128 atoms): 511 to 513 s each on 16 vCPUs (AMD EPYC)."]}